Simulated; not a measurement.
{"formula": "LiAc2SbO6", "space_group": "C2/m", "property": "band gap", "method": {"name": "HSE06, without phonons or spin–orbit coupling, but for the values that name the coupling", "program": "dft", "known_error": "In our tests on crystals other than halides to which it gave 4 to 6 eV, HSE06 missed 14 measured band gaps by 0.4 eV on average, nearly always too narrow, and 28 edges of absorption by as much, either way."}, "notes": ["HSE06's band edges were sought on its k-mesh, at points where the ground state's bands lie at or near their edges, and where its own levels pointed to a narrower gap. So a place that symmetry doesn't fix is usually taken from those bands, and is only rough.", "The change that spin–orbit coupling makes to the gap is from HSE06 made self-consistent with it.", "Coordinates of k are in the reciprocal axes of the conventional cell."], "values": {"band_gap_eV": 5.65, "gap_type": "indirect", "valence_top_at": "zone-boundary point k = (0, 0, 0.5)", "conduction_bottom_at": "Γ", "least_direct_gap_eV": 5.97, "least_direct_gap_at": "near k = (0.1, 0, −0.04)", "band_gap_with_spin_orbit_eV": 5.64, "least_direct_gap_with_spin_orbit_eV": 5.88}, "structure": {"cell": {"a": 9.915, "b": 5.685, "c": 5.768, "beta": 125.45}, "sites": [["Li", "2a", 0, 0, 0], ["Ac", "4i", 0.2505, 0, 0.7455], ["Sb", "2d", 0, 0.5, 0.5], ["O", "4i", 0.2597, 0, 0.1909], ["O", "8j", 0.0373, 0.256, 0.2975]], "relaxed_in": "r²SCAN", "starting_structure": "a calculated one from the Alexandria database"}, "ground_state": {"method": "r²SCAN", "program": "dft", "energy_above_hull_meV_per_atom": 0, "band_gap_eV": 4.69, "band_gap_with_spin_orbit_eV": 4.69, "magnetic_order": "none"}, "run_times": {"this_property": ["HSE06 single point with band energies, 2 runs (10 atoms): 7 s (3×3×3 k-mesh, bands at 2 k-points) and 9 s (48 k-points, bands at 5 k-points) on 16 vCPUs (AMD EPYC).", "HSE06+SOC single point with band energies (10 atoms, 3×3×3 k-mesh, bands at 2 k-points): 3.8 min on 32 vCPUs (Intel Xeon).", "Together these used 2.1 vCPU-hours."]}}